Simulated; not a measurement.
{"property": "core-level binding energies and their shifts (XPS)", "surface": "α-cristobalite SiO₂(101) with 4.9 single silanols per nm²", "species": "InMe2Cl (chlorodimethylindium), adsorbed whole. Its In is bonded to 1 O of the surface. It accepts 2 hydrogen bonds.", "structure_from": "r²SCAN+rVV10 in our DFT code relaxed it, after a search with a learned potential. It's the lowest structure found in which the adsorbate stays whole, and its reactions, which may lead lower, weren't searched for. In that functional it lies at -1.25 eV from the clean slab and the free adsorbate.", "series": ["Core levels after adsorption of compounds of In on α-cristobalite SiO₂(101) with 4.9 single silanols per nm², changing the ligands", "Core levels after adsorption of the compounds MMe2Cl on α-cristobalite SiO₂(101) with 4.9 single silanols per nm², changing the central atom M", "Core levels after adsorption of InMe2Cl on the metals, nitrides and oxides that meet in selective deposition, changing the surface"], "slab": "The slab was cut from the bulk crystal, with two sheets of tetrahedra. Its lowest layers are held at the bulk's places, and their cut bonds are capped with H. Its top was annealed with the learned potential PET-MAD-S 1.6, and r²SCAN+rVV10 then chose among several forms. Here its cell has 64 O, 32 Si, 22 H, In, 2 C and Cl in all, on 1.63 nm², which makes 0.61 of the added species per nm².", "definition": "A binding energy is the energy that takes one electron out of that atom's core shell, with the other electrons relaxed and the nuclei held, as in the main line of an X-ray photoelectron spectrum (XPS). It counts from the clean face's vacuum level, with the substrate's own lines held where they are on the clean face, as spectra are aligned in practice. A measured spectrum counts from the sample's Fermi level, and so lies several eV lower, so it's the distances between the lines here, the substrate's included, that compare with one. A shift is this line less the other, so that a positive one is a higher binding energy. Its initial-state part is the change in the depth of the shell's Kohn–Sham level without a hole, and its final-state part is the rest, which is negative where the hole is better screened. Satellites, multiplets and vibrations are left out.", "method": "Plane-wave PAW DFT in VASP 6.6.1, in r²SCAN, HSE06 and PBEsol, all on that one structure, with a cutoff of 450 eV, real-space projectors, Gaussian smearing of 0.05 eV, the Γ point, and the Coulomb kernel cut off across the vacuum. The PAW files are O, Si_GW, H, In_d, C and Cl_GW. Each energy is the difference of two self-consistent total energies, with and without the hole (ΔSCF). The hole is spherical and has no spin, and the rest of the core is frozen. The runs have no spin. The electron leaves the slab. Our own classical correction turns the thin slab, with a hole in every cell, into a thick solid with one hole. It treats the hole as a charge in a layered dielectric (after Komsa and Pasquarello, Phys. Rev. Lett. 110, 095505, 2013), whose permittivity is the slab's own answer to a field in r²SCAN. With a hole the bands' fillings are held, with few or no empty bands, so VASP's warnings of too few bands and of their order are expected. The energy is minimised until a step gains under 3 meV, or for at most 16 steps (twice, if those still gain over 30), in PBEsol from the ground state's orbitals, and then in each other functional from the last one's. That aims at the state which grows out of the ground state, though where the hole pulls an empty level down, electrons can drift into it. Charges are Bader's, from critic2, and count the hole's own. They're only a rough guide to a shift, since a hole makes its atom's basin swell, and the border between two atoms of one element moves easily. So a species' gain of Bader electrons overstates what the hole draws from the slab, most of all where its atom is bonded to the surface. A bond here is a distance within about 0.4 Å of the sum of two covalent radii.", "scale": "The calculation gives only differences, so each functional is made to match one measured line of each element, which no shift depends on: In 3d5/2 at 443.9 eV from the Fermi level in indium (as given by the X-Ray Data Booklet), with HSE06 made to match r²SCAN on InMe3 gas instead; Cl 2p3/2 at 207.39 eV in HCl gas (as given by Beach, 1985); C 1s at 290.84 eV in CH4 gas (as given by Wang and Chong, 2025); O 1s at 539.9 eV in H2O gas (as given by Ozaki et al., 2016); Si 2p3/2 at 107.1 eV in SiH4 gas (our estimate from the 107.3 eV that Ozaki et al., 2016 give for Si 2p, which we take for the doublet's centre). ", "known_errors": "Our lab check was on OH, water and small molecules on oxides, half of them on TiO₂. r²SCAN missed 14 measured shifts between two lines of one element in one sample by 0.30 eV on average, or 11% of their mean size (HSE06 by 0.31 eV and PBEsol by 0.29 eV), and by 1.1 at most, and had the right sign in 14 of the 14 of 0.2 eV or more. It missed 4 distances between lines of unlike elements by 0.34 eV on average, or 0.16% (HSE06 by 0.26 eV and PBEsol by 0.53 eV), and by 0.5 at most. That met our own marks. It had no case like this one, with such a species on this sort of substrate, so these values' errors may be larger. The scale of In is set in a metallic crystal, and carries over to other materials less well. On such scales r²SCAN's binding energies of gases were off from measurements by -0.1 to +0.1 eV for Sn, -1.2 to -0.3 eV for Ti, -1.1 to -0.3 eV for Cr, +0.3 to +0.4 eV for Fe and +0.2 to +0.9 eV for Co (at most 0.3%), and no other element was tested. A distance between such a line and another element's has that error too, and shifts between like compounds should be surer. On the molecules by which we chose the PAW files, r²SCAN's shifts differed on average from those of all-electron PySCF, whose whole core relaxes, by 0.04 eV for In (2%; 3 molecules; 0.08 eV in the final-state part alone), 0.09 eV for Cl (3%; 7 molecules; 0.03 eV in the final-state part alone), 0.05 eV for C (1%; 10 molecules; 0.03 eV in the final-state part alone), 0.03 eV for O (2%; 8 molecules; 0.05 eV in the final-state part alone) and 0.18 eV for Si (7%; 6 molecules; 0.11 eV in the final-state part alone). In tests on a few insulators and semiconductors, a line moved by 0.03 eV on average and 0.16 at most with the holes twice as far apart, at the same coverage (21 holes, in PBEsol); by 0.03 eV on average and 0.10 at most with a thicker slab (9 holes, in PBEsol); by 0.01 eV on average and 0.08 at most with a finer k-mesh (15 holes, in PBEsol); by 0.03 eV on average and 0.13 at most with a cutoff of 600 eV and exact projectors (9 holes, in r²SCAN). Between our thin slabs of one compound, the distance of the substrate's own lines from each other varies by up to about 0.4 eV (0.7 in SrTiO₃). No shift of a surface species from a free molecule was checked against measurements, and such a one also has the error of the face's vacuum level. The lines are for this coverage, and include the field of the species in the other cells. In three PBEsol tests outside metals, a quarter of the coverage moved a line by 0.14 to 0.37 eV, or 14 to 27% of the species' change to the vacuum level. A line also depends on its structure: bonds 0.02 Å shorter moved one molecule's Hf 4f by 0.22 eV.", "substrate": {"about": "Its own lines are of a hole on one atom near the clean slab's middle, which is only 4 Å under its outermost atoms, moved by their initial-state shifts to the mean of that element's atoms there.", "binding_energy_eV": {"Si 2p3/2": {"r²SCAN": 108.64, "HSE06": 108.69, "PBEsol": 108.4}, "O 1s": {"r²SCAN": 537.97, "HSE06": 537.95, "PBEsol": 537.94}}, "electronic_permittivity_in_the_slab's_middle_in_r²SCAN": 2.2, "change_of_the_vacuum_level_from_the_clean_face's_in_r²SCAN_eV": -0.05}, "lines": [{"line": "In 3d5/2", "atom": "In1", "which_is": "In in InMe2Cl, bonded to 2 C and Cl, and to O of the surface", "atoms_like_it_with_itself": 1, "bond_lengths_ang": {"C": [2.14, 2.14], "Cl": [2.49], "surface O": [2.35]}, "height_over_the_clean_face's_outermost_heavy_atom_ang": 1.8, "binding_energy_eV": {"r²SCAN": 450.64, "HSE06": 450.65, "PBEsol": 450.57}, "shifts": [{"from": "free InMe2Cl's In bonded to 2 C and Cl", "eV": {"r²SCAN": -0.84, "HSE06": -0.85, "PBEsol": -0.87}, "initial-state_part_in_r²SCAN_eV": -0.14, "final-state_part_in_r²SCAN_eV": -0.7}], "in_r²SCAN": {"bader_charge_without_and_with_the_hole_e": [1.34, 1.74], "species'_gain_of_bader_electrons_with_the_hole": 0.1, "correction_for_the_hole's_images_already_included_eV": 2.24}}, {"line": "Cl 2p3/2", "atom": "Cl2", "which_is": "Cl in InMe2Cl, bonded to In", "atoms_like_it_with_itself": 1, "bond_lengths_ang": {"In": [2.49]}, "hydrogen_bonds": ["accepted from O, 2.14 Å from the H", "accepted from O, 2.25 Å from the H"], "height_over_the_clean_face's_outermost_heavy_atom_ang": 1.7, "binding_energy_eV": {"r²SCAN": 204.06, "HSE06": 204.03, "PBEsol": 204.1}, "shifts": [{"from": "free InMe2Cl's Cl bonded to In", "eV": {"r²SCAN": -0.18, "HSE06": -0.19, "PBEsol": -0.21}, "initial-state_part_in_r²SCAN_eV": 0.5, "final-state_part_in_r²SCAN_eV": -0.68}], "in_r²SCAN": {"bader_charge_without_and_with_the_hole_e": [-0.7, 0.05], "species'_gain_of_bader_electrons_with_the_hole": 0.11, "correction_for_the_hole's_images_already_included_eV": 2.22}}, {"line": "C 1s", "atom": "C3", "which_is": "C in InMe2Cl, bonded to 3 H and In", "atoms_like_it_with_itself": 2, "bond_lengths_ang": {"H": [1.09, 1.09, 1.09], "In": [2.14]}, "height_over_the_clean_face's_outermost_heavy_atom_ang": 2.9, "binding_energy_eV": {"r²SCAN": 289.37, "HSE06": 289.4, "PBEsol": 289.47}, "shifts": [{"from": "free InMe2Cl's C bonded to 3 H and In", "eV": {"r²SCAN": -0.72, "HSE06": -0.73, "PBEsol": -0.73}, "initial-state_part_in_r²SCAN_eV": -0.17, "final-state_part_in_r²SCAN_eV": -0.55}], "in_r²SCAN": {"bader_charge_without_and_with_the_hole_e": [-0.33, -1.2], "species'_gain_of_bader_electrons_with_the_hole": 0.07, "correction_for_the_hole's_images_already_included_eV": 2.33}}, {"line": "O 1s", "atom": "O4", "which_is": "surface O bonded to H and Si, and to In of the species", "atoms_like_it_with_itself": 1, "bond_lengths_ang": {"H": [0.98], "Si": [1.66], "species In": [2.35]}, "hydrogen_bonds": ["donated to O, 2.11 Å from the H"], "height_over_the_clean_face's_outermost_heavy_atom_ang": -0.3, "binding_energy_eV": {"r²SCAN": 538.99, "HSE06": 538.99, "PBEsol": 538.89}, "shifts": [{"from": "the substrate's own line", "eV": {"r²SCAN": 1.02, "HSE06": 1.03, "PBEsol": 0.95}, "initial-state_part_in_r²SCAN_eV": 0.96, "final-state_part_in_r²SCAN_eV": 0.06}], "in_r²SCAN": {"bader_charge_without_and_with_the_hole_e": [-1.49, -0.9], "correction_for_the_hole's_images_already_included_eV": 2.06}}], "agreement_of_the_functionals": {"shifts_whose_sign_they_agree_on": 4, "shifts_whose_sign_they_disagree_on": 0, "their_mean_span": "0.04 eV, or 6% of the shifts' mean size"}, "clean_face's_top_atoms'_binding_energies_in_r²SCAN_eV": ["O bonded to H and Si, 0.3 Å deep: 538.52", "O bonded to 2 Si, 1.3 Å deep: 538.13", "O bonded to 2 Si, 1.9 Å deep: 538.04", "O bonded to 2 Si, 2.9 Å deep: 537.98"], "structure": {"about": "In Å, with z along the outward normal. The atoms with lines are numbered, and the rest of the species and the slab's nearest atoms follow.", "cell_ang": [[12.857, 0.0, 0.0], [-2.052, 12.692, 0.0], [0.0, 0.0, 23.0]], "atoms": ["In1 0.00 0.00 0.00", "Cl2 -1.27 2.14 -0.11", "C3 1.76 0.55 1.07", "O4 1.06 0.35 -2.08", "H 1.52 0.76 2.12", "H 2.16 1.46 0.63", "H 2.52 -0.23 1.03", "C -1.36 -1.58 -0.48", "H -2.36 -1.17 -0.58", "H -1.07 -2.04 -1.43", "H -1.35 -2.34 0.30", "H 1.99 0.57 -1.90", "Si 0.74 -0.21 -3.61", "H -2.58 3.20 -1.44", "H 0.10 3.46 -1.32", "O 1.56 -1.58 -3.79", "O 1.24 0.90 -4.66", "O -0.82 -0.55 -3.76", "O -3.35 -0.74 -3.13", "O 0.40 -3.91 -3.13", "O 4.09 0.69 -1.84", "O -2.93 3.73 -2.18", "O -4.95 -2.45 -1.78", "O -2.18 -4.06 -3.57", "H -4.51 -3.27 -1.57", "O 0.81 4.01 -1.67", "O 3.22 2.32 -3.59", "H 4.48 -0.17 -1.65", "Si 2.03 2.32 -4.68", "Si -0.86 -4.93 -3.22", "Si -4.61 -1.75 -3.22", "Si -2.29 0.06 -4.06"]}, "run_times": ["the ground state of a slab in VASP, in PBEsol and then r²SCAN and then HSE06, with its answer to a field (122 atoms): 1,494 s on 16 vCPUs (AMD EPYC).", "a core hole of a slab in VASP, in PBEsol and then r²SCAN and then HSE06, 4 runs (122 atoms): 701 to 878 s each on 16 vCPUs (AMD EPYC, Intel Xeon)."]}